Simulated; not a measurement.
{"formula": "Mg4Bi3", "space_group": "I-43d", "property": "relaxed structure and formation energy", "method": {"name": "r²SCAN+rVV10", "program": "dft"}, "notes": ["A learned potential took the relaxation's first steps, and DFT finished it. No distortion of lower symmetry was looked for, except any that an order of spins or orbitals brings, so the crystal may be unstable against one.", "The values with spin–orbit coupling rest on a further run, with no atom moved. All the others leave it out.", "The hull is built from a list of measured and predicted phases of these elements, in the same method. Most of those were relaxed by a learned potential and then loosely by DFT, which in a few left the potential's cell as it was.", "Without spin–orbit coupling, which lowers free atoms of Tl, Pb, Bi and Po, the cohesive energy is too high.", "The states at the Fermi level are averaged over about 0.1 eV.", "The formation energy is relative to hcp Mg and rhombohedral Bi.", "Our list of phases has no other structure of this formula, so none was compared."], "caution": "Some of these results are doubtful; see the notes after them.", "values": {"formation_energy_eV_per_atom": -0.217, "energy_above_hull_meV_per_atom": 79, "cohesive_energy_eV_per_atom": 2.35, "band_gap_eV": 0.0, "states_at_fermi_level_per_eV_per_atom": 0.63, "unenhanced_sommerfeld_coefficient_mJ_per_K2_per_mol_of_atoms": 1.49, "density_g_per_cm3": 6.71, "volume_Å3_per_atom": 25.61, "magnetic_order": "none", "formation_energy_with_spin_orbit_eV_per_atom": -0.226, "band_gap_with_spin_orbit_eV": 0.0, "states_at_fermi_level_with_spin_orbit_per_eV_per_atom": 0.43, "dimensions_of_bonding": 3, "is_polar": false, "nearest_neighbours_Å": {"Mg–Bi": 3.09}, "neighbours": {"Mg": "6 Bi (3 at 3.09 and 3 at 3.10 Å) and 3 Mg at 3.33 Å", "Bi": "8 Mg (4 at 3.09 and 4 at 3.10 Å)"}, "lowest_mixture_of_other_formulas": [{"formula": "Mg3Bi2", "space_group": "P-3m1", "share_of_atoms": 0.952, "formation_energy_eV_per_atom": -0.31, "structure_is_from": "the Materials Project"}, {"formula": "Bi", "share_of_atoms": 0.048}], "energy_above_that_mixture_meV_per_atom": 79}, "structure": {"cell": {"a": 8.95}, "sites": [["Mg", "16c", 0.0837, 0.0837, 0.0837], ["Bi", "12a", 0.375, 0, 0.25]], "relaxed_in": "r²SCAN+rVV10", "before_relaxation": {"source": "a guess, made by putting other elements into another crystal's structure, and relaxing or resizing it with learned potentials", "space_group": "I-43d", "cell": {"a": 8.948}, "sites": [["Mg", "16c", 0.084, 0.084, 0.084], ["Bi", "12a", 0.375, 0, 0.25]]}}, "notes_on_the_results": {"notes": ["The relaxed crystal is itself among the listed phases, one built by analogy with a form of Sr₄Bi₃.", "No lower state came from starting with parallel or opposed spins.", "Spin–orbit coupling's change in the states at the Fermi level is so large that it may come from a sharp peak in the density of states, and is then unreliable."], "on_the_method": {"known_error": "On compounds with a large volume per atom in our tests, it missed measured formation enthalpies by 0.06 eV per atom and volumes by 1.7% on average. Its competing phases and elements may have used any of our builds. Put on one zero, their energies agreed within 0.13 meV per atom in nine of ten, but about one magnetic run in fifty ended in another state."}}, "run_times": {"relaxation_and_ground_state": ["The learned potential PET-MAD, first guess at the structure, which DFT may not use (14 atoms): 14 s on 4 vCPUs (AMD EPYC).", "r²SCAN+rVV10 single point, 7 runs (14 atoms): from 9 s (5×5×5 k-mesh, light settings) to 21 s (7×7×7 k-mesh) on 4 vCPUs (AMD EPYC), summing to 1.7 min.", "r²SCAN+rVV10 single point, 4 runs (spin-polarised, light settings): from 11 s (14 atoms, 5×5×5 k-mesh) to 41 s (28 atoms, 64 k-points) on 16 vCPUs (AMD EPYC), summing to 91 s.", "r²SCAN+rVV10 relaxation (14 atoms, 5×5×5 k-mesh, 3 steps): 7 s on 16 vCPUs (AMD EPYC).", "r²SCAN+rVV10 single point with band energies (14 atoms, 5×5×5 k-mesh, bands at 47 k-points): 9 s on 16 vCPUs (AMD EPYC).", "r²SCAN+rVV10 single point with density of states (14 atoms, 4×4×4 k-mesh, 8×8×8 k-mesh for the density of states): 9 s on 16 vCPUs (AMD EPYC).", "r²SCAN+rVV10+SOC single point with density of states (14 atoms, 4×4×4 k-mesh, 8×8×8 k-mesh for the density of states): 21 s on 16 vCPUs (AMD EPYC).", "Together these used 44 vCPU-minutes."]}}